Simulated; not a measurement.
{"step": "Ru(CH3)Cp(CO)2* + O* → Ru(CH3)Cp(CO)* + CO2*", "abbreviations": {"Cp": "cyclopentadienyl, C5H5"}, "face": "Ru(0001)", "about": "Part of a network of reactions for the thermal atomic layer deposition of Ru on itself. The slab was cut from the crystal at rev-vdW-DF2's lattice (a = 2.711, c = 4.276 Å), and is 6.4 Å thick, with its lowest 50% of atoms held. In rev-vdW-DF2's tests of this slab with Cl, CO and an adatom, a finer k-mesh than the energies' moved an energy of adsorption by up to 0.01 eV (0.5%), a wider cell (where the site was the same) by 0.01 eV (0.6%), and more held layers by 0.07 eV (3.3%), where the percentages are of those energies' mean size.", "method": "Plane-wave PAW DFT in our DFT code. rev-vdW-DF2 made the structures and vibrations, from starts that learned potentials proposed, and r²SCAN+rVV10, optB88-vdW and RPBE are single points on those structures. optB88-vdW is close kin to rev-vdW-DF2, so their agreement shows little, and RPBE has no dispersion, so it binds large fragments too weakly. A star marks what is adsorbed. Each fragment is alone in its cell on a clean face, where a film that grows is crowded and rough. Energies are electronic, with no zero-point energy unless they say so. The slab is Ru100, with its lowest 50 atoms held, in a cell of 1.59 nm² by 25 Å, with a dipole correction. Its k-mesh is 2×2 shifted for structures and 3×3 shifted for energies, which are extrapolated from a Gaussian smearing of 0.2 eV. Each energy had a search for lower electronic states. rev-vdW-DF2's also tested for a magnet, and the other methods have spin only where it found one. Wavenumbers are with the slab held still, so by the reduced mass the stretch of a bond to one of its atoms is too low, by up to about half where that atom is much the lighter. Reactants and products are each at their lowest found, and apart, from runs that aren't among those timed here. For a metal complex that any cycle doses, a whole silane, H2, O2, O3 and N2O, that is only among the forms in which it lands from the gas. Atoms count as bonded within 1.22 times the sum of their covalent radii plus 0.1 Å, and hollows of different stacking aren't told apart.", "search": "The learned potential PET-MAD began 36 scans and 80 guesses with the bonds half made, and refined the lowest, which it also tried at 24 other places. Another learned potential climbed from 32 copies of the lowest tops. DFT tried 2 of the lowest paths, and a lower one may exist. Moves between sites and conformers are taken to be faster than the step. One calculator jumped between all these structures, which is the likely cause of any warning on its trajectory's energy.", "known_errors": ["Against 15 barriers of small molecules on Ru, Rh, Ir and NiAl, derived from measurements (three are those of functionals that match molecular beams, one of them RPBE), the mean absolute error was 0.41 eV (46% of the mean size) in rev-vdW-DF2, 0.50 (55%) in r²SCAN+rVV10, 0.35 (39%) in optB88-vdW and 0.16 (18%) in RPBE. On average rev-vdW-DF2 put the 7 from the gas 0.56 eV (77%) too low, the 5 splittings on the surface 0.29 eV (31%) too low and the 3 recombinations 0.28 eV (22%) too high. In rev-vdW-DF2, 29 differences between them of over 0.2 eV (0.87 on average) were 58% off, and 86% had the right sign. So rev-vdW-DF2 missed our pass mark (0.2 eV and 25%, with differences under 50% off and 85% right in sign). RPBE met it. Trends between faces are barely tested. No measured case had a halogen, a precursor or a large ligand, or was on Mo or a silicide.", "In all 26 whole reactions that were checked against tabulated enthalpies (of metal halides, carbonyls and RuO₄), all four methods put the way from the gaseous precursor to the film too far uphill, by a mean 1.6 to 1.9 eV a molecule (47% to 57% of the mean size). Their spread doesn't show this error, and how it's shared among the steps is unknown.", "A random 162 steps were searched again on PET-MAD alone, about three times as hard and from another seed. In rev-vdW-DF2 its top was over 0.1 eV lower (about 14% of a typical barrier) in 24, and that much higher in 11. Only 10 of the lower ones were converged saddles that lead to the products, and those were at most 0.5 eV lower.", "As a test of the program alone, VASP made r²SCAN+rVV10 single points on the same structures for 1099 steps of smaller fragments without spin. Its barriers differed from our DFT code's by a mean 0.004 eV (0.6% of their mean size), and by at most 0.03."], "outcome": "The top is a saddle that was converged on DFT's forces, with a negative curvature along its mode. DFT relaxations from its two sides gave the structures before and after it. Those could stop at 0.05 eV/Å, so either may be a shelf and no true minimum.", "top_above_the_reactants_eV": {"rev-vdW-DF2": 1.76, "r²SCAN+rVV10": 1.94, "optB88-vdW": 1.7, "RPBE": 1.81, "range": "0.24 eV, 13% of their mean size (0.24 eV without RPBE)"}, "reaction_energy_eV": {"optB88-vdW": 0.92, "RPBE": 0.7, "signs": "agree"}, "rates": {"about": "By transition-state theory, at kT/h over the highest in free energy of the top and the two sides, with no tunnelling, diffusion or count of equivalent paths. Where two fragments meet, a constant is per site, and is to be multiplied by both coverages. The adsorbate's atoms vibrate harmonically on a rigid slab, with imaginary modes and those under 50 cm⁻¹ raised to that, which understates the entropy of what is loosely bound.", "°C": [200, 300, 400], "forward": {"rev-vdW-DF2_zero_point_change_to_the_top_eV": -0.02, "rev-vdW-DF2_prefactor_over_the_top_at_300_°C_per_s": "3.0e+12", "log10_rate_constant_per_s": {"rev-vdW-DF2": [-6.1, -2.8, -0.5], "r²SCAN+rVV10": [-8.0, -4.4, -1.9], "optB88-vdW": [-5.4, -2.3, -0.1], "RPBE": [-6.6, -3.3, -0.9], "range": [2.6, 2.1, 1.8], "range_without_RPBE": [2.6, 2.1, 1.8]}}, "backward": {"rev-vdW-DF2_zero_point_change_to_the_top_eV": 0.03, "rev-vdW-DF2_prefactor_over_the_top_at_300_°C_per_s": "3.3e+12", "log10_rate_constant_per_s": {"rev-vdW-DF2": [2.7, 4.4, 5.7], "r²SCAN+rVV10": [0.8, 2.8, 4.3], "optB88-vdW": [3.8, 5.4, 6.4], "RPBE": [0.2, 2.4, 3.9], "range": [3.6, 3.0, 2.5], "range_without_RPBE": [3.0, 2.6, 2.1]}}}, "in_rev-vdW-DF2": {"apart": {"Ru(CH3)Cp(CO)2*": "Ru to 3 Ru; C to 3 Ru (×2); O to 1 Ru (×2)", "O*": "O to 3 Ru", "Ru(CH3)Cp(CO)*": "Ru to 3 Ru; C to 1 Ru; H to 1 Ru; C to 2 Ru; O to 1 Ru", "CO2*": "O to 1 Ru (×2); C to 3 Ru"}, "along_the_path": {"before": {"eV_against_the_top_on_the_structures_mesh": -1.0, "parting_Ru1–C16_Å": 2.03, "forming_C16–O20_Å": 2.83, "bonded": "Ru to 3 Ru; C to 3 Ru (×2); O to 1 Ru (×2); O to 3 Ru"}, "top": {"eV_against_the_top_on_the_structures_mesh": 0.0, "parting_Ru1–C16_Å": 2.04, "forming_C16–O20_Å": 1.7, "bonded": "Ru to 2 Ru; C to 1 Ru; O to 1 Ru (×2); C to 3 Ru; O to 3 Ru"}, "after": {"eV_against_the_top_on_the_structures_mesh": -0.8, "parting_Ru1–C16_Å": 3.11, "forming_C16–O20_Å": 1.3, "bonded": "Ru to 3 Ru; H to 1 Ru; C to 3 Ru; O to 1 Ru (×3); C to 2 Ru"}}, "at_the_top": {"bonds_to_the_slab_Å": {"Ru1–Ru(s)": [2.76, 2.78], "C16–Ru(s)": [2.06], "O17–Ru(s)": [2.23], "C18–Ru(s)": [2.1, 2.1, 2.44], "O19–Ru(s)": [2.16], "O20–Ru(s)": [2.04, 2.21, 2.26]}, "own_bonds_Å": {"Ru1–C2": 2.18, "Ru1–C6": 2.3, "Ru1–C8": 2.33, "C6–C8": 1.43, "Ru1–C10": 2.3, "C8–C10": 1.43, "Ru1–C12": 2.23, "C10–C12": 1.43, "Ru1–C14": 2.25, "C6–C14": 1.42, "C12–C14": 1.43, "Ru1–C16": 2.04, "C16–O17": 1.25, "Ru1–C18": 2.11, "C18–O19": 1.27, "C16–O20": 1.7}, "bader_charge_e": -1.35, "bader_charges_e": {"Ru1": 0.69, "C2": -0.15, "C6": -0.09, "C8": -0.09, "C10": -0.1, "C12": -0.09, "C14": -0.07, "C16": 0.78, "O17": -1.12, "C18": 0.34, "O19": -1.05, "O20": -0.82}, "work_function_eV": {"clean": 5.29, "with_it": 4.57}, "d_band_centre_of_the_bonded_atoms_when_clean_eV": -1.46, "largest_move_of_a_slab_atom_Å": 0.08, "wavenumbers_cm-1": "424i 48 52 70 107 127 132 158 171 200 238 274 281 284 290 297 316 322 340 349 370 457 468 493 556 558 578 583 778 790 800 805 814 829 849 890 921 985 992 1031 1052 1107 1178 1235 1273 1335 1346 1398 1401 1407 1410 1416 2949 3015 3048 3057 3115 3144 3151 3165", "structure_Å": "Ru1 0.00 0.00 2.46; C2 -0.91 -1.74 3.40; H3 -1.62 -1.38 4.16; H4 -1.45 -2.34 2.67; H5 -0.11 -2.34 3.86; C6 1.79 0.40 3.84; H7 2.65 -0.27 3.86; C8 1.65 1.56 3.01; H9 2.44 1.98 2.38; C10 0.36 2.13 3.25; H11 -0.03 3.04 2.80; C12 -0.29 1.32 4.23; H13 -1.29 1.49 4.63; C14 0.60 0.27 4.61; H15 0.41 -0.50 5.34; C16 -1.93 0.44 1.93; O17 -2.62 1.45 2.17; C18 1.01 -1.60 1.54; O19 1.97 -2.27 2.06; O20 -2.93 -0.86 1.51; Ru(s) -1.39 -0.22 0.06; Ru(s) 1.28 -0.17 0.02; Ru(s) -2.81 2.13 0.06; Ru(s) -0.11 -2.60 0.06; Ru(s) 2.66 -2.60 0.04; Ru(s) -2.80 -2.57 0.04; Ru(s) -4.20 -0.28 0.02"}}, "notes": ["Whatever has over nine atoms other than H is in a wider cell than the rest. Each energy is taken against its own cell's clean slab."], "run_times": ["a search for a fragment's poses with the learned potential PET-MAD (119 atoms): 1,992 s on 16 vCPUs (Intel Xeon).", "a search for a step's saddles with the learned potential PET-MAD (120 atoms): 4,407 s on 16 vCPUs (AMD EPYC).", "rev-vdW-DF2 search for a saddle and its ends in our DFT code, with the learned potential PET-MAD choosing the steps (120 atoms): 2,085 s on 16 vCPUs (AMD EPYC).", "rev-vdW-DF2 relaxation of a slab in our DFT code (100 atoms): 82 s on 16 vCPUs (AMD EPYC).", "rev-vdW-DF2 single point on a slab in our DFT code, with a search for lower electronic states, 3 runs (100 to 120 atoms): 47 to 874 s each on 16 vCPUs (AMD EPYC).", "r²SCAN+rVV10 single point on a slab in our DFT code, with a search for lower electronic states, 2 runs (100 to 120 atoms): 266 to 380 s each on 16 vCPUs (AMD EPYC).", "optB88-vdW single point on a slab in our DFT code, with a search for lower electronic states, 2 runs (100 to 120 atoms): 78 to 149 s each on 16 vCPUs (AMD EPYC).", "RPBE single point on a slab in our DFT code, with a search for lower electronic states, 2 runs (100 to 120 atoms): 54 to 113 s each on 16 vCPUs (AMD EPYC).", "searches for saddles and their ends with a learned potential, and not DFT (120 atoms): 17 s on one shared H100.", "rev-vdW-DF2 force constants of an adsorbate by finite differences in our DFT code, 4 runs (120 atoms): 1,071 to 2,426 s each on 16 vCPUs (AMD EPYC, Intel Xeon)."]}